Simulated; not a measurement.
{"formula": "BaSO4", "space_group": "I4_1/amd", "property": "spin–orbit splittings at the band edges", "method": {"name": "r²SCAN with spin–orbit coupling", "program": "dft", "known_error": "In our tests on 11 semiconductors with no atom heavier than tellurium, r²SCAN's split-off energies were typically 5% under the measured ones (in Carrier and Wei, arXiv:cond-mat/0403409), while its gaps are usually too narrow, and its spin splittings have had only one test against measurement (Sakano et al., arXiv:1205.3005)."}, "notes": ["The bands, and so the gap, were made self-consistent with spin–orbit coupling, with no atom moved.", "The crystal has an inversion, which with time reversal keeps every level twofold, so no band's spins are split.", "Coordinates of k are in the reciprocal axes of the conventional cell.", "The remaining notes are on the crystal's structure and ground state.", "The gap in r²SCAN is typically 20 to 30% too narrow, by our tests."], "values": {"r²SCAN_gap_without_the_coupling_eV": 6.63, "r²SCAN_gap_with_the_coupling_eV": 6.63, "valence_top_at": "Γ", "conduction_bottom_at": "zone-boundary point k = (0, 0, 1)", "valence_spin_splitting_meV": 0, "valence_spin_splitting_coefficient_α_eV_Å": 0, "conduction_spin_splitting_meV": 0, "conduction_spin_splitting_coefficient_α_eV_Å": 0}, "structure": {"origin_choice": 2, "cell": {"a": 5.131, "c": 13.144}, "sites": [["Ba", "4a", 0, 0.75, 0.125], ["S", "4b", 0, 0.25, 0.375], ["O", "16h", 0, 0.0112, 0.3118]], "relaxed_in": "r²SCAN", "starting_structure": "a calculated one from the Open Quantum Materials Database"}, "ground_state": {"method": "r²SCAN", "program": "dft", "energy_above_hull_meV_per_atom": 38, "magnetic_order": "none"}, "notes_on_the_results": {"notes": ["Without the coupling, neither edge is a threefold level that lies clear of the other bands, so no split-off energy is given.", "The remaining notes are on the crystal's structure and ground state.", "The crystal's relaxation began in space group I4_1/a with 12 atoms in the primitive cell, and ended within 0.03 Å of the higher symmetry of space group I4_1/amd.", "The crystal lies 38 meV per atom above another structure of this formula, a measured one (COD 8107510) in space group Pnma."]}, "run_times": {"this_property": ["r²SCAN+SOC single point with band energies (12 atoms, 75 k-points, with a search for the band edges over many further k-points): 36 s on 16 vCPUs (Intel Xeon)."]}}